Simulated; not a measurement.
{"formula": "HfPdAgAl", "space_group": "F-43m", "property": "relaxed structure and formation energy", "method": {"name": "r²SCAN", "program": "dft", "known_error": "On alloys and other crystals with few anions or none in our tests, it missed measured formation enthalpies by 0.05 eV per atom and volumes by 1.5% on average. Its competing phases and elements may have used any of our builds. Put on one zero, their energies agreed within 0.13 meV per atom in nine of ten, but about one magnetic run in fifty ended in another state."}, "notes": ["A learned potential took the relaxation's first steps, and DFT finished it. No distortion of lower symmetry was looked for, except any that an order of spins or orbitals brings, so the crystal may be unstable against one.", "The values with spin–orbit coupling rest on a further run, with no atom moved. All the others leave it out.", "The hull is built from a list of measured and predicted phases of these elements, in the same method. Most of those were relaxed by a learned potential and then loosely by DFT, which in a few left the potential's cell as it was.", "In our tests the cohesive energies of 22 transition metals missed by 0.4 eV per atom on average, and a compound carries its elements' errors in proportion.", "The states at the Fermi level are averaged over about 0.1 eV.", "The formation energy is relative to hcp Hf, fcc Pd (ferromagnetic in r²SCAN, unlike the real metal; the moments lower that metal by about 10 meV per Pd atom), fcc Ag and fcc Al.", "Our list of phases has no other structure of this formula, so none was compared."], "structure": {"cell": {"a": 6.466}, "sites": [["Hf", "4a", 0, 0, 0], ["Pd", "4c", 0.25, 0.25, 0.25], ["Ag", "4d", 0.75, 0.75, 0.75], ["Al", "4b", 0.5, 0.5, 0.5]], "relaxed_in": "r²SCAN", "before_relaxation": {"source": "a calculated one from the Alexandria database", "space_group": "F-43m", "cell": {"a": 6.509}, "sites": [["Hf", "4a", 0, 0, 0], ["Pd", "4c", 0.25, 0.25, 0.25], ["Ag", "4d", 0.75, 0.75, 0.75], ["Al", "4b", 0.5, 0.5, 0.5]]}}, "values": {"formation_energy_eV_per_atom": -0.475, "energy_above_hull_meV_per_atom": 102, "cohesive_energy_eV_per_atom": 4.71, "band_gap_eV": 0.0, "states_at_fermi_level_per_eV_per_atom": 0.36, "unenhanced_sommerfeld_coefficient_mJ_per_K2_per_mol_of_atoms": 0.85, "density_g_per_cm3": 10.31, "volume_Å3_per_atom": 16.9, "magnetic_order": "none", "formation_energy_with_spin_orbit_eV_per_atom": -0.474, "band_gap_with_spin_orbit_eV": 0.0, "states_at_fermi_level_with_spin_orbit_per_eV_per_atom": 0.37, "dimensions_of_bonding": 3, "is_polar": false, "nearest_neighbours_Å": {"Hf–Ag": 2.8, "Hf–Pd": 2.8, "Pd–Al": 2.8}, "neighbours": {"Hf": "4 Pd at 2.80 Å, 4 Ag at 2.80 Å and 6 Al at 3.23 Å", "Pd": "4 Al at 2.80 Å, 4 Hf at 2.80 Å and 6 Ag at 3.23 Å", "Ag": "4 Hf at 2.80 Å, 4 Al at 2.80 Å and 6 Pd at 3.23 Å", "Al": "4 Pd at 2.80 Å, 4 Ag at 2.80 Å and 6 Hf at 3.23 Å"}, "lowest_mixture_of_other_formulas": [{"formula": "HfPdAl", "space_group": "P-62c", "share_of_atoms": 0.75, "formation_energy_eV_per_atom": -0.77, "structure_is_by_analogy": true}, {"formula": "Ag", "share_of_atoms": 0.25}], "energy_above_that_mixture_meV_per_atom": 102}, "notes_on_the_results": {"notes": ["No lower state came from starting with parallel or opposed spins."]}, "run_times": {"relaxation_and_ground_state": ["The learned potential PET-MAD, first guess at the structure, which DFT may not use (4 atoms): 14 s on 4 vCPUs (AMD EPYC).", "r²SCAN single point, 7 runs: from 6 s (4 atoms, 8×8×8 k-mesh, light settings) to 15 s (8 atoms, 256 k-points, spin-polarised, light settings) on 4 vCPUs (AMD EPYC), summing to 67 s.", "r²SCAN relaxation, 2 runs (4 atoms, 4 steps): 11 s (8×8×8 k-mesh) and 21 s (15×15×15 k-mesh) on 4 vCPUs (AMD EPYC).", "r²SCAN single point with band energies (4 atoms, 9×9×9 k-mesh, bands at 108 k-points): 8 s on 4 vCPUs (AMD EPYC).", "r²SCAN single point with density of states (4 atoms, 13×13×13 k-mesh): 13 s on 4 vCPUs (AMD EPYC).", "r²SCAN+SOC single point with density of states (4 atoms, 13×13×13 k-mesh): 11 s on 16 vCPUs (AMD EPYC).", "Together these used 12 vCPU-minutes."]}}